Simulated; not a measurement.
{"formula": "ZnBeGe2N4", "space_group": "I-4", "property": "orbital make-up of the electronic states", "method": {"name": "r²SCAN, with Löwdin's projections of the states", "program": "our DFT code", "known_error": "In our tests on 61 crystals, our DFT code and VASP agreed within 0.05 eV on a centre and 1 point on a share nine times in ten, but another choice of orbitals often changes a share by 10 to 60% of itself, and typically moves a centre by 0.1 eV, or by 0.3 for an early metal's d and 0.7 for a metal's p."}, "notes": ["Our DFT code projects the states on free atoms' orbitals, made orthogonal by Löwdin's method, and our own script averages over energy, so counts and shares are approximate.", "A shell's centre is the mean energy of the middle 80% of its filled states, over all its element's atoms, and its marks are the means around their 10% and 90% points. Its count includes its share of the bonds, so a formally empty shell has one too.", "What a shell has below the lowest energy that is counted, as in the 2s bands of N, O and F, is left out, so its count can be short.", "In our tests against measurement (in arXiv:1505.05245 and arXiv:2007.11150), r²SCAN put the d states of Zn and Cd 1.6 to 3.2 eV too high.", "Energies are from the valence-band top, and states are counted down to −12 eV, or −17 for Zn 3d and Ge 4s. A shell may have gaps between its marks, so its centre is a mean and needn't be a level. Weight in a distant band can pull a mark far out, and the centre too.", "The shares of the highest filled and the lowest empty state are means over any states that are degenerate with them. Those within 0.3 eV can differ, since a flatter band nearby can outweigh that state.", "The remaining notes are on the crystal's structure and ground state.", "The gap in r²SCAN is typically 20 to 30% too narrow, by our tests."], "caution": "Some of these results are doubtful; see the notes after them.", "structure": {"cell": {"a": 4.352, "c": 8.648}, "sites": [["Zn", "2a", 0, 0, 0], ["Be", "2c", 0, 0.5, 0.25], ["Ge", "2b", 0, 0, 0.5], ["Ge", "2d", 0, 0.5, 0.75], ["N", "8g", 0.2286, 0.2429, 0.3658]], "relaxed_in": "r²SCAN", "starting_structure": "a calculated one from the Open Quantum Materials Database"}, "values": {"filled_shells": {"Zn 3d": {"electrons_per_atom": 9.9, "centre_eV": -5.17, "lower_mark_eV": -6.2, "upper_mark_eV": -3.0}, "Ge 4s": {"electrons_per_atom": 0.9, "centre_eV": -9.68, "lower_mark_eV": -16.5, "upper_mark_eV": -4.8}, "Ge 4p": {"electrons_per_atom": 1.2, "centre_eV": -4.33, "lower_mark_eV": -7.0, "upper_mark_eV": -2.0}, "N 2p": {"electrons_per_atom": 4.4, "centre_eV": -3.19, "lower_mark_eV": -6.9, "upper_mark_eV": -0.6}}, "shares_within_0.3_eV_of_the_valence_band_top_percent": {"N 2p": 88, "Zn 3d": 7, "Ge 4p": 1, "the rest": 4}, "shares_within_0.3_eV_of_the_conduction_band_bottom_percent": {"Ge 4s": 23, "N 2p": 13, "Ge 4p": 1, "the rest": 64}, "shares_of_the_highest_filled_state_percent": {"N 2p": 89, "Zn 3d": 7, "the rest": 4}, "shares_of_the_lowest_empty_state_percent": {"Ge 4s": 23, "N 2p": 9, "the rest": 68}}, "ground_state": {"method": "r²SCAN", "program": "our DFT code", "energy_above_hull_meV_per_atom": 38, "magnetic_order": "none"}, "notes_on_the_results": {"notes": ["The rest of the states lies in shells that aren't named, such as most elements' outer s, or in no orbital, as between the atoms. At the conduction-band bottom it is so large that the named shells are a poor description. Most metals' empty p shells aren't projected on, so their neighbours' counts and shares take in part of that weight."]}, "run_times": {"this_property": ["Our DFT code, r²SCAN single point with density of states (8 atoms, 7×7×7 k-mesh, 14×14×14 k-mesh for the density of states): 16 s on 16 vCPUs (Intel Xeon)."]}}